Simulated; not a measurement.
{"formula": "Y5Si4", "space_group": "P2_1/c", "property": "magnetic ground state among collinear orders", "method": {"name": "r²SCAN", "program": "dft", "known_error": "On metals with no moment on V to Ni or in an f shell in our tests, it told rightly whether a magnet has a net moment or is an antiferromagnet in 4 of 7, gave moments to 7 of 18 that have no magnetic order, and made weak magnets' moments several times too large."}, "notes": ["The moments are spins alone, and a site's is that within a sphere whose radius is about 0.4 of its atom's shortest bond.", "A label such as Y4 counts that element's sites, in the structure's order.", "The polarisation is averaged over about 0.1 eV."], "caution": "Some of these results are doubtful; see the notes after them.", "values": {"magnetic_order": "ferromagnetic", "kind_of_order_is_decided_in_this_method": true, "net_moment_μB_per_formula_unit": 0.41, "magnetisation_T": 0.023, "site_moments_μB": {"Y4": 0.04, "Y5": 0.08}, "spin_polarisation_at_fermi_level_percent": 23, "list_of_orders": [{"order": "parallel spins", "energy_meV_per_magnetic_atom": 0}, {"order": "no moments", "energy_meV_per_magnetic_atom": 6.0}]}, "structure": {"cell": {"a": 14.674, "b": 7.678, "c": 7.536, "beta": 94.36}, "sites": [["Y", "4e", 0.1017, 0.1791, 0.4893], ["Y", "4e", 0.1181, 0.6631, 0.6392], ["Y", "4e", 0.2461, 0.0036, 0.8241], ["Y", "4e", 0.3786, 0.6782, 0.6735], ["Y", "4e", 0.3984, 0.1841, 0.5244], ["Si", "4e", 0.0438, 0.5318, 0.2883], ["Si", "4e", 0.2522, 0.1283, 0.2108], ["Si", "4e", 0.2519, 0.6088, 0.9511], ["Si", "4e", 0.4583, 0.5265, 0.3572]], "relaxed_in": "r²SCAN", "starting_structure": "a calculated one from the Materials Project"}, "ground_state": {"method": "r²SCAN", "program": "dft", "energy_above_hull_meV_per_atom": 11}, "notes_on_the_results": {"notes": ["By their coarse meshes of k-points, the list's energies can be several meV off.", "DFT often gives a metal weak moments that the real one lacks, so this one's may not be real.", "This is the lowest state found from nine collinear starts. The list's distances and energies, per magnetic atom, are from rougher runs with fewer k-points, on the structure relaxed from parallel spins. With the full k-points, and relaxed only where that promised a gain, the best other state lies 6.6 meV per magnetic atom higher. Most of the moment lies outside the spheres of the atoms that count as magnetic, so these energies aren't couplings between those atoms' spins. The atoms that count as magnetic here are 2/5 of the Y."]}}